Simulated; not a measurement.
{"formula": "SrScPuO6", "space_group": "P-31c", "property": "relaxed structure and formation energy", "method": {"name": "r²SCAN+U (U = 1 eV on Pu)", "program": "dft", "known_error": "On 18 oxides and halides of Np and Pu in our tests, each left out of the fit of its elements' energies, it missed measured formation enthalpies by 0.04 eV per atom on average, but, partly against estimated enthalpies, it put some halides 0.05 to 0.27 too low."}, "notes": ["A learned potential took the relaxation's first steps, and DFT finished it. No distortion of lower symmetry was looked for, except any that an order of spins or orbitals brings, so the crystal may be unstable against one.", "The values with spin–orbit coupling rest on a further run, with no atom moved and the spins started along c. All the others leave it out.", "The hull is built from a list of measured and predicted phases of these elements, in the same method. Most of those were relaxed by a learned potential and then loosely by DFT, which in a few left the potential's cell as it was.", "The energies of the metals with a U, and of O₂, F₂ and Cl₂, each have a shift that is fitted to measured formation enthalpies.", "The density takes Pu's mass number as 244.", "The formation energy is relative to fcc Sr (ferromagnetic in r²SCAN, unlike the real metal; the moments lower that metal by about 8 meV per Sr atom), hcp Sc (ferromagnetic in r²SCAN, unlike the real metal; the moments lower that metal by about 40 meV per Sc atom), Pu's fitted energy and O₂'s fitted energy.", "Our list of phases has no other structure of this formula, so none was compared.", "The moments on plutonium are the spins alone, without the orbital moment, which opposes the spin and is usually as large or larger. The real moments on plutonium, and their order, may be quite different, or they may vanish.", "Plutonium has no stable isotope, so this crystal is radioactive.", "The formation energy isn't corrected for spin–orbit coupling.", "In our tests on NpO₂ and PuO₂, the gap in r²SCAN+U was 0.9 to 1.4 eV too narrow (against the measured gaps in McCleskey et al., J. Appl. Phys. 113, 013515, 2013).", "With spin–orbit coupling a gap in r²SCAN+U is usually too narrow, so it needn't be nearer the real one than the gap without.", "r²SCAN+U can choose the wrong magnetic order, or give one to a crystal that really has none."], "caution": "Some of these results are doubtful; see the notes after them.", "values": {"formation_energy_eV_per_atom": -3.017, "energy_above_hull_meV_per_atom": 74, "band_gap_eV": 2.15, "gap_is_direct": false, "least_direct_gap_eV": 2.18, "density_g_per_cm3": 5.73, "volume_Å3_per_atom": 15.21, "magnetic_order": "ferromagnetic", "kind_of_order_is_decided_in_this_method": false, "net_moment_μB_per_formula_unit": 1.0, "band_gap_with_spin_orbit_eV": 1.8, "dimensions_of_bonding": 3, "is_polar": false, "nearest_neighbours_Å": {"Pu–O": 2.0, "Sc–O": 2.11, "Sr–O": 2.54}, "neighbours": {"Sr": "6 O at 2.54 Å [SrO₆ octahedron]", "Sc": "6 O at 2.11 Å [ScO₆ octahedron, angles 76 to 96°]", "Pu": "6 O at 2.00 Å [PuO₆ octahedron, angles 81 to 93°]", "O": "1 Pu at 2.00 Å, 1 Sc at 2.11 Å and 1 Sr at 2.54 Å"}, "shortest_distances_of_other_pairs_Å": {"Sc–Pu": 3.18}, "lowest_mixture_of_other_formulas": [{"formula": "SrPuO4", "space_group": "Pbcm", "share_of_atoms": 0.667, "formation_energy_eV_per_atom": -2.991, "structure_is_by_analogy": true}, {"formula": "Sc2O3", "space_group": "Ia-3", "share_of_atoms": 0.278, "formation_energy_eV_per_atom": -3.946, "structure_is_from": "the Materials Project"}, {"formula": "O2", "share_of_atoms": 0.056}], "energy_above_that_mixture_meV_per_atom": 74}, "structure": {"cell": {"a": 5.512, "c": 10.406}, "sites": [["Sr", "2b", 0, 0, 0], ["Sc", "2c", "1/3", "2/3", 0.25], ["Pu", "2d", "2/3", "1/3", 0.25], ["O", "12i", 0.0151, 0.3771, 0.6461]], "relaxed_in": "r²SCAN+U (U = 1 eV on Pu)", "before_relaxation": {"source": "a calculated one from the Alexandria database", "space_group": "P-31c", "cell": {"a": 5.555, "c": 10.546}, "sites": [["Sr", "2b", 0, 0, 0], ["Sc", "2c", "1/3", "2/3", 0.25], ["Pu", "2d", "2/3", "1/3", 0.25], ["O", "12i", 0.015, 0.3771, 0.6465]]}}, "notes_on_the_results": {"notes": ["The lowest orders that were compared lie within 1 meV per magnetic atom of each other, so in this method the crystal would order only below about 10 K, if at all, unless other pairs of spins couple more strongly.", "Through its 6 O, Sr shares corners with 6 Sc and 6 Pu. Through its 6 O, Sc shares edges with 3 Pu, and corners with 6 Sr. Through its 6 O, Pu shares edges with 3 Sc, and corners with 6 Sr.", "The magnetic order is undecided, since the lowest states are too close to rank with confidence.", "The gap depends on the order: in r²SCAN+U and on the same k-points, another state, with opposed spins and no net moment, has a gap that is 0.07 eV wider.", "Occupations of the f shells' natural orbitals, out of 1 for each spin, with U = 1 eV on Pu: Pu, majority 0.99, 0.52, 0.51 × 2, 0.22 × 2, 0.21 and minority 0.38, 0.35 × 2, 0.19 × 3, 0.01. These 5f orbitals are found without spin–orbit coupling, which would mix them, so the real states are combinations of them.", "The electrons with a U may settle in several states, and this is the lowest that a search found in this cell.", "The band gap is indirect, from Γ to M. Both edges of the gap belong to the majority spin. The least direct gap within one spin lies at Γ."]}, "run_times": {"relaxation_and_ground_state": ["The learned potential PET-OMat, first guess at the structure, which DFT may not use (18 atoms): 13 s on 4 vCPUs (AMD EPYC).", "r²SCAN+U single point, 6 runs (18 atoms): from 12 s (32 k-points, light settings) to 71 s (48 k-points, spin-polarised) on 4 vCPUs (Intel Xeon), summing to 3.9 min.", "r²SCAN+U single point, 7 runs (spin-polarised): from 7 s (36 atoms, 16 k-points, light settings) to 75 s (18 atoms, 196 k-points) on 16 vCPUs, summing to 3.0 min.", "r²SCAN+U search for the lowest filling of the orbitals, 2 runs (18 atoms, 12 k-points, spin-polarised, light settings): 19 s to 3.2 min each on 4 vCPUs (Intel Xeon).", "r²SCAN+U relaxation (18 atoms, 48 k-points, spin-polarised, 4 steps): 45 s on 16 vCPUs (Intel Xeon).", "r²SCAN+U single point with band energies, 2 runs (18 atoms, 196 k-points, spin-polarised): 19 s (bands at 36 k-points) and 28 s (bands at 9 k-points) on 16 vCPUs.", "r²SCAN+U single point with band energies (18 atoms, 32 k-points, bands at 9 k-points, spin-polarised): 42 s on 4 vCPUs (Intel Xeon).", "r²SCAN+U+SOC single point with band energies, 2 runs (18 atoms, 32 k-points): 1.8 min (bands at 9 k-points) and 7.5 min (with a search for the band edges over many further k-points) on 16 vCPUs (Intel Xeon).", "Together these used 4.2 vCPU-hours."]}}